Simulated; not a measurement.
{"formula": "C13H15ClO", "space_group": "P-1", "property": "spin–orbit splittings at the band edges", "method": {"name": "r²SCAN with spin–orbit coupling", "program": "dft", "known_error": "In our tests on 11 semiconductors with no atom heavier than tellurium, r²SCAN's split-off energies were typically 5% under the measured ones (in Carrier and Wei, arXiv:cond-mat/0403409), while its gaps are usually too narrow, and its spin splittings have had only one test against measurement (Sakano et al., arXiv:1205.3005)."}, "notes": ["The bands, and so the gap, were made self-consistent with spin–orbit coupling, with no atom moved.", "The crystal has an inversion, which with time reversal keeps every level twofold, so no band's spins are split.", "Coordinates of k are in the reciprocal axes of the conventional cell.", "The remaining notes are on the crystal's structure and ground state.", "In a crystal of molecules, the gap in r²SCAN+rVV10 was typically 35 to 45% narrower than by G₀W₀ in our tests."], "structure": {"cell": {"a": 5.587, "b": 9.817, "c": 10.86, "alpha": 100.47, "beta": 102.36, "gamma": 103.53}, "sites": [["C", "2i", 0.0215, 0.103, 0.344], ["C", "2i", 0.0312, 0.0546, 0.2169], ["C", "2i", 0.0949, 0.6319, 0.8726], ["C", "2i", 0.0983, 0.5106, 0.7637], ["C", "2i", 0.1738, 0.5777, 0.3111], ["C", "2i", 0.1835, 0.0417, 0.8724], ["C", "2i", 0.1996, 0.9423, 0.6178], ["C", "2i", 0.2449, 0.4135, 0.8232], ["C", "2i", 0.2368, 0.5778, 0.6718], ["C", "2i", 0.3449, 0.7239, 0.9579], ["C", "2i", 0.3588, 0.8131, 0.0705], ["C", "2i", 0.4147, 0.0366, 0.709], ["C", "2i", 0.411, 0.0888, 0.8374], ["H", "2i", 0.1675, 0.663, 0.3896], ["H", "2i", 0.1626, 0.3715, 0.8962], ["H", "2i", 0.1766, 0.0803, 0.9713], ["H", "2i", 0.2051, 0.0943, 0.1896], ["H", "2i", 0.1413, 0.6505, 0.6299], ["H", "2i", 0.203, 0.9033, 0.5185], ["H", "2i", 0.1808, 0.8107, 0.0967], ["H", "2i", 0.2823, 0.5107, 0.3537], ["H", "2i", 0.2357, 0.3221, 0.746], ["H", "2i", 0.2762, 0.6272, 0.248], ["H", "2i", 0.2357, 0.4917, 0.592], ["H", "2i", 0.4462, 0.4709, 0.8687], ["H", "2i", 0.4357, 0.6371, 0.7209], ["H", "2i", 0.4113, 0.9275, 0.3197], ["H", "2i", 0.4836, 0.2867, 0.0697], ["O", "2i", 0.1056, 0.3475, 0.1111], ["Cl", "2i", 0.2899, 0.2243, 0.4559]], "relaxed_in": "r²SCAN+rVV10", "starting_structure": "a measured one from the Crystallography Open Database"}, "values": {"r²SCAN_gap_without_the_coupling_eV": 2.69, "r²SCAN_gap_with_the_coupling_eV": 2.69, "valence_top_at": "zone-boundary point k = (0.5, 0, 0)", "conduction_bottom_at": "zone-boundary point k = (0.5, −0.5, 0)", "valence_spin_splitting_meV": 0, "valence_spin_splitting_coefficient_α_eV_Å": 0, "conduction_spin_splitting_meV": 0, "conduction_spin_splitting_coefficient_α_eV_Å": 0}, "ground_state": {"method": "r²SCAN+rVV10", "program": "dft", "energy_above_hull_meV_per_atom": 155, "magnetic_order": "none"}, "notes_on_the_results": {"notes": ["Without the coupling, neither edge is a threefold level that lies clear of the other bands, so no split-off energy is given.", "The remaining notes are on the crystal's structure and ground state.", "Its volume ends 6% smaller than in the measured structure from which it began. The calculation leaves out thermal and zero-point expansion."]}, "run_times": {"this_property": ["r²SCAN single point, 2 runs (60 atoms): 7 s (20 k-points) and 18 s (84 k-points) on 16 vCPUs (AMD EPYC).", "r²SCAN single point with band energies, 3 runs (60 atoms, 20 k-points): from 9 s (bands at 15 k-points) to 21 s (bands at 83 k-points) on 16 vCPUs (AMD EPYC), summing to 45 s.", "r²SCAN+SOC single point with band energies (60 atoms, 20 k-points, with a search for the band edges over many further k-points): 28 s on 16 vCPUs (AMD EPYC).", "Together these used 26 vCPU-minutes."]}}